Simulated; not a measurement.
{"formula": "TiVRh2", "space_group": "Amm2", "property": "electric field gradients and quadrupole couplings", "method": {"name": "r²SCAN", "program": "dft", "known_error": "In our tests on 74 crystals, none a known magnet or with a U, 83 quadrupole couplings lay typically 10% from the measured ones, but small ones can be far off, and in four salts with nearly degenerate d orbitals Fe's Mössbauer splittings were mostly 1.6 to 3 times too large."}, "notes": ["The gradients are for atoms at rest. Vzz is the tensor's principal value of largest size. A coupling is the size of eQVzz/h, for the isotope's tabulated quadrupole moment Q (Stone, IAEA, INDC(NDS)-0833, 2021).", "The gradients are those of the magnetic state, whose order, uneven filling of the orbitals or slight distortion can give a site a gradient or an asymmetry that the structure's symmetry forbids. Where it makes a site's atoms differ, the largest is given. An NQR line leaves out the hyperfine field of that order, which would split it.", "The remaining notes are on the crystal's structure and ground state.", "r²SCAN can give a metal moments that are too large, or that the real one lacks, and can choose the wrong order."], "caution": "Some of these results are doubtful; see the notes after them.", "structure": {"cell": {"a": 2.865, "b": 6.75, "c": 5.848}, "sites": [["Ti", "2a", 0, 0, 0], ["V", "2a", 0, 0, 0.4381], ["Rh", "4e", 0.5, 0.2191, 0.7208]], "relaxed_in": "r²SCAN", "starting_structure": "a calculated one from the Open Quantum Materials Database"}, "values": {"sites": {"Ti": {"Vzz_1e21_V_per_m2": -0.56, "asymmetry": 0.82, "isotope": "49Ti", "quadrupole_coupling_size_MHz": 3.36, "highest_NQR_line_MHz": 0.668}, "V": {"Vzz_1e21_V_per_m2": 1.33, "asymmetry": 0.6, "Vzz_axis": "along a (towards a neighbouring V)", "isotope": "51V", "quadrupole_coupling_size_MHz": 1.67, "highest_NQR_line_MHz": 0.344}, "Rh": {"Vzz_1e21_V_per_m2": -2.8, "asymmetry": 0.5}}}, "ground_state": {"method": "r²SCAN", "program": "dft", "energy_above_hull_meV_per_atom": 41, "magnetic_order": "antiferromagnetic"}, "notes_on_the_results": {"notes": ["By Löwdin's projections, V's d orbitals hold 3.81 electrons, and dxy + dx²−y² − (dxz + dyz)/2 − dz² is +0.11, with z along the axis of Vzz. These counts move charge from anions to cations, so they compare only between sites with like neighbours, and to about 0.03 electron. A positive imbalance makes Vzz more positive, but uneven p orbitals, which aren't counted, often outweigh it.", "At Ti and Rh, a coarser mesh of k-points may change the gradient by up to a quarter, or by 0.04 × 10²¹ V/m² where it is small.", "Where the asymmetry is near 1, Vzz's sign and axis say little."]}, "run_times": {"this_property": ["r²SCAN single point with electric field gradients, 2 runs (8 atoms, spin-polarised): 1.8 min (1,666 k-points) and 3.3 min (3,564 k-points) on 16 vCPUs (AMD EPYC).", "r²SCAN single point (8 atoms, 2,048 k-points, spin-polarised): 2.5 min on 16 vCPUs (AMD EPYC).", "Together these used 2.0 vCPU-hours."]}}